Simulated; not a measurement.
{"formula": "Mg2PtZn", "space_group": "Pmmn", "property": "orbital make-up of the electronic states", "method": {"name": "r²SCAN, with Löwdin's projections of the states", "program": "our DFT code", "known_error": "In our tests on 61 crystals, our DFT code and VASP agreed within 0.05 eV on a centre and 1 point on a share nine times in ten, but another choice of orbitals often changes a share by 10 to 60% of itself, and typically moves a centre by 0.1 eV, or by 0.3 for an early metal's d and 0.7 for a metal's p."}, "notes": ["Our DFT code projects the states on free atoms' orbitals, made orthogonal by Löwdin's method, and our own script averages over energy, so counts and shares are approximate.", "A shell's centre is the mean energy of the middle 80% of its filled states, over all its element's atoms, and its marks are the means around their 10% and 90% points. Its count includes its share of the bonds, so a formally empty shell has one too.", "In our tests against measurement (in arXiv:1505.05245 and arXiv:2007.11150), r²SCAN put the d states of Zn and Cd 1.6 to 3.2 eV too high.", "Energies are from the Fermi level, and states are counted down to −12 eV, or −17 for Zn 3d. A shell may have gaps between its marks, so its centre is a mean and needn't be a level. Weight in a distant band can pull a mark far out, and the centre too.", "Densities of states are of both spins, and are converged to about 5%, except beside narrow peaks and in dips. Those at the Fermi level are averaged over about 0.1 eV, so beside a steep edge they take in its tail.", "These states are calculated without spin–orbit coupling, which would split Pt 5d."], "caution": "Some of these results are doubtful; see the notes after them.", "values": {"filled_shells": {"Pt 5d": {"electrons_per_atom": 9.4, "centre_eV": -3.46, "lower_mark_eV": -4.7, "upper_mark_eV": -2.4}, "Zn 3d": {"electrons_per_atom": 10.0, "centre_eV": -7.71, "lower_mark_eV": -7.8, "upper_mark_eV": -7.6}}, "states_at_the_fermi_level_per_eV_per_atom": 0.35, "mean_states_per_eV_per_atom_in_ranges_from_the_fermi_level": {"−1.5 to 0 eV": 0.31, "−0.3 to 0 eV": 0.33, "0 to 0.3 eV": 0.34, "0 to 1.5 eV": 0.29}, "shares_at_the_fermi_level_percent": {"Pt 5d": 15, "the rest": 85}, "states_at_the_fermi_level_per_eV_per_atom_of_its_element": {"Pt 5d": 0.21, "Zn 3d": 0.006}}, "structure": {"origin_choice": 2, "cell": {"a": 4.565, "b": 5.841, "c": 4.847}, "sites": [["Mg", "4e", 0.25, 0.0018, 0.1897], ["Pt", "2a", 0.25, 0.25, 0.6875], ["Zn", "2b", 0.25, 0.75, 0.6543]], "relaxed_in": "r²SCAN", "starting_structure": "a calculated one from the Alexandria database"}, "ground_state": {"method": "r²SCAN", "program": "our DFT code", "energy_above_hull_meV_per_atom": 57, "magnetic_order": "none"}, "notes_on_the_results": {"notes": ["Within 1.5 eV of the Fermi level the density of states, per eV and atom and averaged over about 0.1 eV, is highest (0.36) at +0.05 eV. Within 1.5 eV of the Fermi level it is lowest (0.26) at the upper end of that range.", "The rest of the states lies in shells that aren't named, such as most elements' outer s, or in no orbital, as between the atoms. At the Fermi level it is so large that the named shells are a poor description. Most metals' empty p shells aren't projected on, so their neighbours' counts and shares take in part of that weight.", "The remaining notes are on the crystal's structure and ground state.", "The crystal lies 57 meV per atom above another structure of this formula, one built by analogy with a form of Mg₂RhZn, in space group Cmcm."]}, "run_times": {"this_property": ["Our DFT code, r²SCAN single point with density of states (8 atoms, 384 k-points, 2,310-point k-mesh for the density of states): 28 s on 16 vCPUs (Intel Xeon)."]}}